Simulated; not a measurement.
{"formula": "Cu", "space_group": "Fm-3m", "property": "orbital make-up of the electronic states", "method": {"name": "r²SCAN, with Löwdin's projections of the states", "program": "our DFT code", "known_error": "In our tests on 61 crystals, our DFT code and VASP agreed within 0.05 eV on a centre and 1 point on a share nine times in ten, but another choice of orbitals often changes a share by 10 to 60% of itself, and typically moves a centre by 0.1 eV, or by 0.3 for an early metal's d and 0.7 for a metal's p."}, "notes": ["Our DFT code projects the states on free atoms' orbitals, made orthogonal by Löwdin's method, and our own script averages over energy, so counts and shares are approximate.", "A shell's centre is the mean energy of the middle 80% of its filled states, over all its element's atoms, and its marks are the means around their 10% and 90% points. Its count includes its share of the bonds, so a formally empty shell has one too.", "Energies are from the Fermi level, and states are counted down to −12 eV. A shell may have gaps between its marks, so its centre is a mean and needn't be a level. Weight in a distant band can pull a mark far out, and the centre too.", "Densities of states are of both spins, and are converged to about 5%, except beside narrow peaks and in dips. Those at the Fermi level are averaged over about 0.1 eV, so beside a steep edge they take in its tail."], "caution": "Some of these results are doubtful; see the notes after them.", "structure": {"cell": {"a": 3.577}, "sites": [["Cu", "4a", 0, 0, 0]], "relaxed_in": "r²SCAN", "starting_structure": "a calculated one from the Open Quantum Materials Database"}, "values": {"filled_shells": {"Cu 3d": {"electrons_per_atom": 9.8, "centre_eV": -3.04, "lower_mark_eV": -4.7, "upper_mark_eV": -1.8}}, "states_at_the_fermi_level_per_eV_per_atom": 0.28, "mean_states_per_eV_per_atom_in_ranges_from_the_fermi_level": {"−1.5 to 0 eV": 0.33, "−0.3 to 0 eV": 0.29, "0 to 0.3 eV": 0.28, "0 to 1.5 eV": 0.26}, "shares_at_the_fermi_level_percent": {"Cu 3d": 34, "the rest": 66}, "states_at_the_fermi_level_per_eV_per_atom_of_its_element": {"Cu 3d": 0.097}}, "ground_state": {"method": "r²SCAN", "program": "our DFT code", "energy_above_hull_meV_per_atom": 0, "magnetic_order": "none"}, "notes_on_the_results": {"notes": ["Within 1.5 eV of the Fermi level the density of states, per eV and atom and averaged over about 0.1 eV, is highest (0.62) at the lower end of that range. Within 1.5 eV of the Fermi level it is lowest (0.25) at +1.35 eV.", "The rest of the states lies in shells that aren't named, such as most elements' outer s, or in no orbital, as between the atoms. At the Fermi level it is so large that the named shells are a poor description. Most metals' empty p shells aren't projected on, so their neighbours' counts and shares take in part of that weight.", "The remaining notes are on the crystal's structure and ground state.", "The crystal's relaxation began in space group I4/mmm with 1 atom in the primitive cell, and ended within 0.03 Å of the higher symmetry of space group Fm-3m.", "Only estimates put some other structures of this formula higher, so one may still be lower. They rest partly on a stored DFT result in our DFT code's r²SCAN+rVV10, shifted by a fit to the scale of our DFT code's r²SCAN, and partly on structures that a learned potential relaxed, and DFT didn't."]}, "run_times": {"this_property": ["Our DFT code, r²SCAN single point with density of states (1 atom, 20×20×20 k-mesh, 36×36×36 k-mesh for the density of states): 3 s on 4 vCPUs (AMD EPYC)."]}}